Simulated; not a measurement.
{"formula": "CuC10N3H9Cl2", "space_group": "C2", "property": "refractive index and optical absorption", "method": {"name": "r²SCAN+rVV10 by independent particles, moved to HSE06's gap, without excitons, local fields, phonons or spin–orbit coupling", "program": "dft", "known_error": "We have no test on magnets, and in our tests on 54 other crystals with direct gaps over 1.2 eV, it missed the refractive index measured below the gap by 3% on average."}, "notes": ["The onsets share the error of HSE06's gap. In our tests on 44 magnetic insulators of 3d metals, HSE06 missed the measured gap, mostly an edge of absorption, by 0.7 eV on average, and was usually too wide.", "Coordinates of k are in the reciprocal axes of the conventional cell.", "The remaining notes are on the crystal's structure and ground state.", "r²SCAN binds monovalent Cu in halides too weakly against divalent Cu and the metal, by 0.3 to 0.5 eV for each Cu atom in our tests against measurement. So it makes the real CuCl, CuBr and CuI unstable, and halides with less Cu too stable.", "Without a U, the gap in r²SCAN+rVV10 of a compound with moments on an open d shell can be several times too narrow.", "r²SCAN+rVV10 can choose the wrong magnetic order, or give one to a crystal that really has none."], "caution": "Some of these results are doubtful; see the notes after them.", "values": {"refractive_index_at_long_wavelengths": 1.86, "electronic_permittivity": 3.44, "refractive_index_at_589_nm": 1.93, "refractive_index_at_589_nm_by_polarisation": {"at 38° from a": 1.65, "along b": 1.98, "at 43° from c": 2.13}, "birefringence_at_long_wavelengths": 0.427, "birefringence_at_589_nm": 0.481, "abbe_number": null, "onset_of_direct_absorption_at_1_per_μm_eV": 2.41, "onset_above_band_gap_eV": 0.06, "onset_of_direct_absorption_at_10_per_μm_eV": 4.42, "direct_absorption_at_589_nm_per_μm": 0, "efficiency_of_an_ideal_solar_cell_0.5_μm_thick_by_direct_absorption_percent": 7.1}, "structure": {"cell": {"a": 14.042, "b": 7.662, "c": 4.98, "beta": 94.01}, "sites": [["Cu", "2a", 0, 0.0024, 0], ["C", "4c", 0.0589, 0.6546, 0.2012], ["C", "4c", 0.1048, 0.541, 0.39], ["C", "4c", 0.1292, 0.893, 0.423], ["C", "4c", 0.1633, 0.6093, 0.5971], ["C", "4c", 0.1759, 0.7895, 0.6155], ["N", "2a", 0, 0.5821, 0], ["N", "4c", 0.0715, 0.8283, 0.2184], ["H", "2a", 0, 0.449, 0], ["H", "4c", 0.0926, 0.4019, 0.3704], ["H", "4c", 0.1358, 0.0336, 0.4285], ["H", "4c", 0.1978, 0.523, 0.7462], ["H", "4c", 0.2205, 0.8487, 0.7763], ["Cl", "4c", 0.1169, 0.1944, 0.9356]], "relaxed_in": "r²SCAN+rVV10", "starting_structure": "a measured one from the Crystallography Open Database"}, "ground_state": {"method": "r²SCAN+rVV10", "program": "dft", "energy_above_hull_meV_per_atom": 228, "magnetic_order": "ferromagnetic", "kind_of_order_is_decided_in_this_method": false}, "notes_on_the_results": {"notes": ["Every transition is moved up by 1.35 eV, which makes the least direct gap 2.40 eV, as in HSE06. The band gap in HSE06 is 2.35 eV, and without phonons nothing is absorbed between the two.", "The transition across r²SCAN+rVV10's least direct gap, at a point near k = (0.62, 0, 0.29), is weak: its Kane energy 2|p|²/m is 0.02 eV, as a mean over polarisations. The first transition at that point whose mean Kane energy is 1 eV or more lies 2.11 eV higher.", "The polarisations' onsets lie close together: their spread, from where one reaches 1 per μm to where all do, is 0.05 eV.", "Up to 9 eV, the mean ε₂, smoothed by 0.1 eV, has peaks of 0.34 at 3.4 eV, 4.1 at 4.7 eV, 4.6 at 5.4 eV and 2.5 at 6.9 eV.", "The mean index rises by 0.0075 from 656 to 486 nm, for an Abbe number of 123.4, which doesn't count, since the crystal absorbs at or near those wavelengths.", "Sunlight (AM1.5G) offers 8.2 mA/cm² above the band gap of 2.35 eV, of which a film 500 nm thick on a mirror, with no reflection at its front, absorbs 3.8. With only the radiative loss of a perfect absorber with that gap, a film's efficiency would be 7.1%. That is as uncertain as the absorption near the edge.", "The shift exceeds the gap that it corrects, so the strength of the absorption near the edge is uncertain. Where that absorption is strong, the index is uncertain too, even at long wavelengths. In a magnet one shift for all transitions is crude, and those within an ion's own shell, which colour many such crystals, are missing. Local fields, which are strong in a molecule or a molecular ion, would lower the index most along its bonds, and can halve the birefringence.", "The remaining notes are on the crystal's structure and ground state.", "Its volume ends 6% smaller than in the measured structure from which it began. The calculation leaves out thermal and zero-point expansion.", "The magnetic order is undecided, since the lowest states are too close to rank with confidence.", "The gap depends on the order: in r²SCAN+rVV10 and on the same k-points, another state, with opposed spins and no net moment, has a gap that is 0.06 eV wider."]}, "run_times": {"this_property": ["HSE06 single point with band energies (25 atoms, 30 k-points, bands at 7 k-points, spin-polarised): 47 s on 16 vCPUs (AMD EPYC).", "r²SCAN+rVV10 single point with independent-particle optics (25 atoms, 192 k-points, 113 bands, k·p interpolation between the k-points, spin-polarised): 80 s on 16 vCPUs (AMD EPYC).", "r²SCAN+rVV10 single point with independent-particle optics (25 atoms, 192 k-points, 1 k-point for the optics, 31 empty bands, spin-polarised): 63 s on 16 vCPUs (AMD EPYC).", "Together these used 51 vCPU-minutes."]}}